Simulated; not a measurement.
{"step": "MoO2Br2* + SiI3* → MoO2Br* + SiBrI3*", "face": "hexagonal MoSi₂(10-11)", "about": "Part of a network of reactions for the thermal atomic layer deposition of MoSi2 on itself. The slab was cut from the crystal at rev-vdW-DF2's lattice (a = 4.612, c = 6.600 Å), and is 6.8 Å thick, with its lowest 45% of atoms held and Si outermost. In rev-vdW-DF2 it had the lowest surface energy, by only 0.7%, of 24 endings of 6 low-index faces that aren't polar, each in its smallest cell, at chemical potentials midway between those of the film's equilibria with its two neighbouring solids. In rev-vdW-DF2's tests of this slab with Cl, CO and an adatom, a finer k-mesh than the energies' moved an energy of adsorption by up to 0.02 eV (1.5%), a wider cell (where the site was the same) by 0.02 eV (1.3%), and more held layers by 0.03 eV (2.0%), where the percentages are of those energies' mean size. The solid MoSi2 of a cycle's reactions is the usual form, against which this one's static energy is +0.028 eV an atom in rev-vdW-DF2. The film is taken to be this form of the crystal, though it may grow in another, or be amorphous.", "method": "Plane-wave PAW DFT in our DFT code. rev-vdW-DF2 made the structures and vibrations, from starts that learned potentials proposed, and r²SCAN+rVV10, optB88-vdW and RPBE are single points on those structures. optB88-vdW is close kin to rev-vdW-DF2, so their agreement shows little, and RPBE has no dispersion, so it binds large fragments too weakly. A star marks what is adsorbed. Each fragment is alone in its cell on a clean face, where a film that grows is crowded and rough. Energies are electronic, with no zero-point energy unless they say so. The slab is Mo18Si42, with its lowest 27 atoms held, in a cell of 1.07 nm² by 25 Å, with a dipole correction. Its k-mesh is 2×2 shifted for structures and 3×3 for energies, which are extrapolated from a Gaussian smearing of 0.2 eV. Each energy had a search for lower electronic states. rev-vdW-DF2's also tested for a magnet, and the other methods have spin only where it found one. Wavenumbers are with the slab held still, so by the reduced mass the stretch of a bond to one of its atoms is too low, by up to about half where that atom is much the lighter. Reactants and products are each at their lowest found, and apart, from runs that aren't among those timed here. For a metal complex that any cycle doses, a whole silane, H2, O2, O3 and N2O, that is only among the forms in which it lands from the gas. Atoms count as bonded within 1.22 times the sum of their covalent radii plus 0.1 Å, and hollows of different stacking aren't told apart.", "search": "The learned potential PET-MAD began 18 scans and 40 guesses with the bonds half made, and refined the lowest, which it also tried at 24 other places. Another learned potential climbed from 32 copies of the lowest tops. DFT tried 1 of the lowest paths, and a lower one may exist. Moves between sites and conformers are taken to be faster than the step. One calculator jumped between all these structures, which is the likely cause of any warning on its trajectory's energy.", "known_errors": ["Against 15 barriers of small molecules on Ru, Rh, Ir and NiAl, derived from measurements (three are those of functionals that match molecular beams, one of them RPBE), the mean absolute error was 0.41 eV (46% of the mean size) in rev-vdW-DF2, 0.50 (55%) in r²SCAN+rVV10, 0.35 (39%) in optB88-vdW and 0.16 (18%) in RPBE. On average rev-vdW-DF2 put the 7 from the gas 0.56 eV (77%) too low, the 5 splittings on the surface 0.29 eV (31%) too low and the 3 recombinations 0.28 eV (22%) too high. In rev-vdW-DF2, 29 differences between them of over 0.2 eV (0.87 on average) were 58% off, and 86% had the right sign. So rev-vdW-DF2 missed our pass mark (0.2 eV and 25%, with differences under 50% off and 85% right in sign). RPBE met it. Trends between faces are barely tested. No measured case had a halogen, a precursor or a large ligand, or was on Mo or a silicide.", "In all 26 whole reactions that were checked against tabulated enthalpies (of metal halides, carbonyls and RuO₄), all four methods put the way from the gaseous precursor to the film too far uphill, by a mean 1.6 to 1.9 eV a molecule (47% to 57% of the mean size). Their spread doesn't show this error, and how it's shared among the steps is unknown.", "A random 162 steps were searched again on PET-MAD alone, about three times as hard and from another seed. In rev-vdW-DF2 its top was over 0.1 eV lower (about 14% of a typical barrier) in 24, and that much higher in 11. Only 10 of the lower ones were converged saddles that lead to the products, and those were at most 0.5 eV lower.", "As a test of the program alone, VASP made r²SCAN+rVV10 single points on the same structures for 1099 steps of smaller fragments without spin. Its barriers differed from our DFT code's by a mean 0.004 eV (0.6% of their mean size), and by at most 0.03."], "outcome": "The top is a saddle that was converged on DFT's forces, with a negative curvature along its mode. DFT relaxations from its two sides gave the structures before and after it. Those could stop at 0.05 eV/Å, so either may be a shelf and no true minimum.", "top_above_the_reactants_eV": {"rev-vdW-DF2": 1.28, "r²SCAN+rVV10": 1.41, "optB88-vdW": 1.08, "RPBE": 1.14, "range": "0.33 eV, 27% of their mean size (0.33 eV without RPBE)"}, "rates": {"about": "By transition-state theory, at kT/h over the highest in free energy of the top and the two sides, with no tunnelling, diffusion or count of equivalent paths. Where two fragments meet, a constant is per site, and is to be multiplied by both coverages. The adsorbate's atoms vibrate harmonically on a rigid slab, with imaginary modes and those under 50 cm⁻¹ raised to that, which understates the entropy of what is loosely bound.", "°C": [200, 300, 400], "forward": {"rev-vdW-DF2_zero_point_change_to_the_top_eV": 0.0, "rev-vdW-DF2_prefactor_over_the_top_at_300_°C_per_s": "2.3e+12", "log10_rate_constant_per_s": {"rev-vdW-DF2": [-1.3, 1.1, 2.7], "r²SCAN+rVV10": [-2.6, 0.0, 1.8], "optB88-vdW": [0.9, 2.9, 4.3], "RPBE": [0.2, 2.3, 3.8], "range": [3.5, 2.9, 2.5], "range_without_RPBE": [3.5, 2.9, 2.5]}}, "backward": {"rev-vdW-DF2_zero_point_change_to_the_top_eV": -0.02, "rev-vdW-DF2_prefactor_over_the_top_at_300_°C_per_s": "1.4e+12", "log10_rate_constant_per_s": {"rev-vdW-DF2": [10.1, 10.5, 10.7], "r²SCAN+rVV10": [9.9, 10.3, 10.6], "optB88-vdW": [9.9, 10.3, 10.6], "RPBE": [2.8, 4.4, 5.6], "range": [7.3, 6.1, 5.1], "range_without_RPBE": [0.2, 0.2, 0.1]}}}, "in_rev-vdW-DF2": {"apart": {"MoO2Br2*": "Mo to 2 Mo and 3 Si; Br to 1 Si; O to 1 Mo and 1 Si; O to 1 Si", "SiI3*": "Si to 1 Mo and 2 Si; I to 1 Si; I to 1 Mo and 1 Si", "MoO2Br*": "Mo to 2 Mo and 3 Si; O to 1 Si; O to 1 Mo and 1 Si", "SiBrI3*": "no bond to the slab"}, "along_the_path": {"before": {"eV_against_the_top_on_the_structures_mesh": -0.04, "parting_Mo1–Br3_Å": 2.49, "forming_Br3–Si7_Å": 4.15, "bonded": "Mo to 2 Mo and 3 Si; Br to 1 Si; O to 1 Si; O to 1 Mo and 1 Si; Si to 1 Si; I to 1 Mo"}, "top": {"eV_against_the_top_on_the_structures_mesh": 0.0, "parting_Mo1–Br3_Å": 2.56, "forming_Br3–Si7_Å": 3.21, "bonded": "Mo to 2 Mo and 3 Si; O to 1 Si; O to 1 Mo and 1 Si; Si to 1 Si; I to 1 Mo"}, "after": {"eV_against_the_top_on_the_structures_mesh": -1.23, "parting_Mo1–Br3_Å": 5.61, "forming_Br3–Si7_Å": 2.25, "bonded": "Mo to 2 Mo and 3 Si; O to 1 Si; O to 1 Mo and 1 Si; Si to 1 Si; I to 1 Mo and 1 Si"}}, "at_the_top": {"bonds_to_the_slab_Å": {"Mo1–Si(s)": [2.54, 2.58, 3.12], "Mo1–Mo(s)": [2.99, 3.12], "O4–Si(s)": [1.66], "O5–Si(s)": [1.71], "O5–Mo(s)": [2.18], "Si7–Si(s)": [2.41], "I8–Mo(s)": [2.99]}, "own_bonds_Å": {"Mo1–Br2": 2.58, "Mo1–Br3": 2.56, "Mo1–O4": 1.96, "Mo1–O5": 2.06, "I6–Si7": 2.49, "Si7–I8": 2.61, "Si7–I9": 2.46}, "bader_charge_e": -2.27, "bader_charges_e": {"Mo1": 1.36, "Br2": -0.45, "Br3": -0.44, "O4": -1.32, "O5": -1.35, "I6": -0.35, "Si7": 0.98, "I8": -0.31, "I9": -0.38}, "work_function_eV": {"clean": 5.07, "with_it": 5.2}, "d_band_centre_of_the_bonded_atoms_when_clean_eV": -0.16, "largest_move_of_a_slab_atom_Å": 1.37, "wavenumbers_cm-1": "19i 19 30 33 39 43 45 59 69 84 88 98 108 114 120 171 181 217 239 254 322 354 379 398 465 577 650"}}, "notes": ["SiBrI3* is taken as it lands from the gas, with no full bond from its Si to the slab. A form with one may be much lower, and may be the one in which it lands on another face.", "Past the top further bonds part, to give MoO2Br* + SiBrI2* + I*, so the path doesn't end at the equation's products, and any backward rate follows only from detailed balance."], "notes_on_the_results": {"doubts": ["SiI3* moves an atom of the slab by 0.9 Å, so it doesn't simply lie on the face as that was cut.", "The top moves an atom of the slab by 1.37 Å, so it doesn't simply lie on the face as that was cut."]}, "run_times": ["a search for a fragment's poses with the learned potential PET-MAD (65 atoms): 764 s on 16 vCPUs (Intel Xeon).", "a search for a step's saddles with the learned potential PET-MAD (69 atoms): 1,732 s on 16 vCPUs (AMD EPYC).", "rev-vdW-DF2 search for a saddle and its ends in our DFT code, with the learned potential PET-MAD choosing the steps (69 atoms): 361 s on 16 vCPUs (AMD EPYC).", "rev-vdW-DF2 relaxation of a slab in our DFT code (60 atoms): 35 s on 16 vCPUs (Intel Xeon).", "rev-vdW-DF2 single point on a slab in our DFT code, with a search for lower electronic states, 3 runs (60 to 69 atoms): 21 to 414 s each on 16 vCPUs (AMD EPYC, Intel Xeon).", "r²SCAN+rVV10 single point on a slab in our DFT code, with a search for lower electronic states, 2 runs (60 to 69 atoms): 94 to 147 s each on 16 vCPUs (AMD EPYC, Intel Xeon).", "optB88-vdW single point on a slab in our DFT code, with a search for lower electronic states, 2 runs (60 to 69 atoms): 38 to 45 s each on 16 vCPUs (Intel Xeon).", "RPBE single point on a slab in our DFT code, with a search for lower electronic states, 2 runs (60 to 69 atoms): 33 to 37 s each on 16 vCPUs (AMD EPYC, Intel Xeon).", "searches for saddles and their ends with a learned potential, and not DFT (69 atoms): 37 s on one shared H100.", "rev-vdW-DF2 force constants of an adsorbate by finite differences in our DFT code, 2 runs (69 atoms): 249 to 347 s each on 16 vCPUs (AMD EPYC, Intel Xeon)."]}